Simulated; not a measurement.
{"formula": "KHF2", "space_group": "I4/mcm", "property": "the electronic and static permittivities, Born charges and optical vibrations at Γ", "method": {"name": "the dielectric response, starting from the crystal as relaxed in r²SCAN+D4", "program": "our DFT code", "run_in": "r²SCAN+D4", "as_run": ["Our DFT code calculated the response to a field by perturbation theory in r²SCAN, and the vibrations at Γ from displacements in r²SCAN+D4, for the relaxed crystal."], "by_quantity": ["birefringence: r²SCAN, of the electrons alone, at long wavelengths; in size", "electronic permittivity: r²SCAN", "refractive index: r²SCAN, of the electrons alone, at long wavelengths"], "in_general": "Perturbation theory gives the electronic permittivity and, except in most magnets, the Born charges. Where it can't take the ground state's functional, another stands in. Harmonic vibrations give the ions' part. Against measurements, r²SCAN's electronic permittivity was typically 5% off (HSE06's 2%), at worst 31% high or 66% low, and the top frequency 3%. Across 120 crystals, r²SCAN's static permittivity was typically 4% off below 20, and 21% above. Our DFT code gives the electrons' response and force constants. A repeat uses VASP. Our own scripts take slopes where runs give only forces or Berry phases, impose symmetry and sum rules, find the modes, and apply Gonze and Lee's formulas."}, "notes": ["Our DFT code calculated the response to a field by perturbation theory in r²SCAN, and the vibrations at Γ from displacements in r²SCAN+D4, for the relaxed crystal."], "structure": {"cell": {"a": 5.598, "c": 6.704}, "sites": [["K", "4a", 0, 0, 0.25], ["H", "4d", 0, 0.5, 0], ["F", "8h", 0.1438, 0.6438, 0]], "relaxed_in": "r²SCAN+D4", "starting_structure": "a measured one from the Crystallography Open Database"}, "values": {"electronic_permittivity": "1.88 (in r²SCAN)", "static_permittivity": 6.0, "refractive_index": "1.373 (in r²SCAN)", "birefringence": "0.022 (in r²SCAN)", "lowest_optical_vibration_at_Γ_in_cm⁻¹": 99, "highest_vibration_at_Γ_without_the_longitudinal_shift_in_cm⁻¹": 1370, "highest_vibration_at_Γ_with_the_longitudinal_shift_in_cm⁻¹": 1704}, "notes_on_the_results": {"notes": ["Electronic permittivity ε∞, with the ions held: 1.90 in the plane of a and b and 1.84 along c, with a mean of 1.88. Well below the gap and above the vibrations, the mean gives a refractive index of 1.373, and the birefringence is 0.022, with the lower index for a field along c.", "Born charges in e, as means over directions: K +1.16, H +0.92 (principal values +0.33, +0.39 and +2.05), F −1.04 (principal values −1.52, −0.84 and −0.76).", "Static permittivity, with the ions free and the cell held: 6.84 in the plane of a and b and 4.37 along c, with a mean of 6.01. Of the 4.13 that the ions add to the mean, 1.84 comes from the vibration at 139 cm⁻¹ (kinetic energy 69% F and 30% K), 0.82 from that at 169 cm⁻¹ (50% K and 49% F) and 0.63 from that at 194 cm⁻¹ (78% F and 20% K). The polar vibrations' mean frequency, weighted by what each adds and taken over inverse squares, is 171 cm⁻¹.", "Optical vibrations at Γ, without the longitudinal shift, in cm⁻¹: 99 (×2), 124, 139* (×2), 149, 160, 160 (×2), 169*, 194* (×2), 215, 640, 650, 1212* (×2), 1235*, 1287, 1370* (×2). Those marked * are infrared-active. The lowest one's kinetic energy is 52% K and 48% F, and the highest one's 98% H. With the field that a long polar wave brings, the highest frequency in any direction is 1704 cm⁻¹."]}, "run_times": {"this_calculation": ["Our DFT code, r²SCAN+D4 finite-difference Γ-point phonons with their ground state (8 atoms, 5×5×5 k-mesh): 23 s on 16 vCPUs (AMD EPYC).", "Our DFT code, r²SCAN DFPT permittivity and Born charges with their ground state (8 atoms, 5×5×5 k-mesh): 45 s on 4 vCPUs (Intel Xeon).", "Together these used 9.1 vCPU-minutes."]}}